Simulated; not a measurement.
{"step": "NiH(tmeda)Cl* + H* → Ni(tmeda)Cl* + H2*", "abbreviations": {"tmeda": "tetramethylethylenediamine, C6H16N2"}, "face": "Ni₂Al₃(10-11)", "about": "Part of a network of reactions for the thermal atomic layer deposition of Ni2Al3 on itself. The slab was cut from the crystal at rev-vdW-DF2's lattice (a = 4.023, c = 4.895 Å), and is 8.5 Å thick, with its lowest 56% of atoms held and Al outermost. In rev-vdW-DF2 it had the lowest surface energy of 27 endings of 9 low-index faces that aren't polar, each in its smallest cell, at chemical potentials midway between those of the film's equilibria with its two neighbouring solids. In rev-vdW-DF2's tests of this slab with Cl, CO and an adatom, a finer k-mesh than the energies' moved an energy of adsorption by up to 0.01 eV (0.9%), a wider cell (where the site was the same) by 0.01 eV (0.9%), and more held layers by 0.04 eV (2.9%), where the percentages are of those energies' mean size.", "method": "Plane-wave PAW DFT in our DFT code. rev-vdW-DF2 made the structures and vibrations, from starts that learned potentials proposed, and r²SCAN+rVV10, optB88-vdW and RPBE are single points on those structures. optB88-vdW is close kin to rev-vdW-DF2, so their agreement shows little, and RPBE has no dispersion, so it binds large fragments too weakly. A star marks what is adsorbed. Each fragment is alone in its cell on a clean face, where a film that grows is crowded and rough. Energies are electronic, with no zero-point energy unless they say so. The slab is Al96Ni48, with its lowest 80 atoms held, in a cell of 1.93 nm² by 30 Å, with a dipole correction. Its k-mesh is 2×2 shifted for structures and 3×3 for energies, which are extrapolated from a Gaussian smearing of 0.2 eV. Each energy had a search for lower electronic states. rev-vdW-DF2's also tested for a magnet, and the other methods have spin only where it found one. Wavenumbers are with the slab held still, so by the reduced mass the stretch of a bond to one of its atoms is too low, by up to about half where that atom is much the lighter. Reactants and products are each at their lowest found, and apart, from runs that aren't among those timed here. For a metal complex that any cycle doses, a whole silane, H2, O2, O3 and N2O, that is only among the forms in which it lands from the gas. Atoms count as bonded within 1.22 times the sum of their covalent radii plus 0.1 Å, and hollows of different stacking aren't told apart.", "search": "The learned potential PET-MAD began 18 scans and 40 guesses with the bonds half made, and refined the lowest, which it also tried at 24 other places. Another learned potential climbed from 32 copies of the lowest tops. DFT tried 2 of the lowest paths, and a lower one may exist. Moves between sites and conformers are taken to be faster than the step. One calculator jumped between all these structures, which is the likely cause of any warning on its trajectory's energy.", "known_errors": ["Against 15 barriers of small molecules on Ru, Rh, Ir and NiAl, derived from measurements (three are those of functionals that match molecular beams, one of them RPBE), the mean absolute error was 0.41 eV (46% of the mean size) in rev-vdW-DF2, 0.50 (55%) in r²SCAN+rVV10, 0.35 (39%) in optB88-vdW and 0.16 (18%) in RPBE. On average rev-vdW-DF2 put the 7 from the gas 0.56 eV (77%) too low, the 5 splittings on the surface 0.29 eV (31%) too low and the 3 recombinations 0.28 eV (22%) too high. In rev-vdW-DF2, 29 differences between them of over 0.2 eV (0.87 on average) were 58% off, and 86% had the right sign. So rev-vdW-DF2 missed our pass mark (0.2 eV and 25%, with differences under 50% off and 85% right in sign). RPBE met it. Trends between faces are barely tested. No measured case had a halogen, a precursor or a large ligand, or was on Mo or a silicide.", "In all 26 whole reactions that were checked against tabulated enthalpies (of metal halides, carbonyls and RuO₄), all four methods put the way from the gaseous precursor to the film too far uphill, by a mean 1.6 to 1.9 eV a molecule (47% to 57% of the mean size). Their spread doesn't show this error, and how it's shared among the steps is unknown.", "A random 162 steps were searched again on PET-MAD alone, about three times as hard and from another seed. In rev-vdW-DF2 its top was over 0.1 eV lower (about 14% of a typical barrier) in 24, and that much higher in 11. Only 10 of the lower ones were converged saddles that lead to the products, and those were at most 0.5 eV lower.", "As a test of the program alone, VASP made r²SCAN+rVV10 single points on the same structures for 1099 steps of smaller fragments without spin. Its barriers differed from our DFT code's by a mean 0.004 eV (0.6% of their mean size), and by at most 0.03."], "outcome": "The top is a saddle that was converged on DFT's forces, with a negative curvature along its mode. DFT relaxations from its two sides gave the structures before and after it. Those could stop at 0.05 eV/Å, so either may be a shelf and no true minimum.", "top_above_the_reactants_eV": {"rev-vdW-DF2": 1.42, "r²SCAN+rVV10": 1.52, "optB88-vdW": 1.51, "RPBE": 1.47, "range": "0.10 eV, 7% of their mean size (0.10 eV without RPBE)"}, "reaction_energy_eV": {"rev-vdW-DF2": 0.78, "r²SCAN+rVV10": 0.98, "optB88-vdW": 0.81, "RPBE": 0.61, "range": "0.37 eV, 47% of their mean size (0.20 eV without RPBE)", "signs": "agree"}, "rates": {"about": "By transition-state theory, at kT/h over the highest in free energy of the top and the two sides, with no tunnelling, diffusion or count of equivalent paths. Where two fragments meet, a constant is per site, and is to be multiplied by both coverages. The adsorbate's atoms vibrate harmonically on a rigid slab, with imaginary modes and those under 50 cm⁻¹ raised to that, which understates the entropy of what is loosely bound.", "°C": [200, 300, 400], "forward": {"rev-vdW-DF2_zero_point_change_to_the_top_eV": -0.1, "rev-vdW-DF2_prefactor_over_the_top_at_300_°C_per_s": "1.8e+13", "log10_rate_constant_per_s": {"rev-vdW-DF2": [-0.8, 1.7, 3.5], "r²SCAN+rVV10": [-1.9, 0.8, 2.7], "optB88-vdW": [-1.8, 0.9, 2.8], "RPBE": [-1.4, 1.2, 3.1], "range": [1.1, 0.9, 0.8], "range_without_RPBE": [1.1, 0.9, 0.8]}}, "backward": {"rev-vdW-DF2_zero_point_change_to_the_top_eV": -0.04, "rev-vdW-DF2_prefactor_over_the_top_at_300_°C_per_s": "1.2e+10", "log10_rate_constant_per_s": {"rev-vdW-DF2": [3.9, 4.8, 5.5], "r²SCAN+rVV10": [4.8, 5.6, 6.2], "optB88-vdW": [3.3, 4.3, 5.1], "RPBE": [1.5, 2.9, 3.8], "range": [3.3, 2.7, 2.4], "range_without_RPBE": [1.5, 1.3, 1.1]}}}, "in_rev-vdW-DF2": {"apart": {"NiH(tmeda)Cl*": "Ni to 4 Al; N to 1 Al; Cl to 1 Al; H to 1 Al", "H*": "H to 1 Al", "Ni(tmeda)Cl*": "Ni to 4 Al; N to 1 Al; Cl to 1 Al", "H2*": "no bond to the slab"}, "along_the_path": {"before": {"eV_against_the_top_on_the_structures_mesh": -1.2, "parting_Ni1–H27_Å": 1.65, "forming_H27–H28_Å": 3.15, "bonded": "Ni to 4 Al; N to 1 Al; Cl to 1 Al; H to 1 Al (×2)"}, "top": {"eV_against_the_top_on_the_structures_mesh": 0.0, "parting_Ni1–H27_Å": 1.9, "forming_H27–H28_Å": 1.0, "bonded": "Ni to 4 Al; N to 1 Al; Cl to 1 Al; H to 1 Al (×2)"}, "after": {"eV_against_the_top_on_the_structures_mesh": -0.54, "parting_Ni1–H27_Å": 4.1, "forming_H27–H28_Å": 0.75, "bonded": "Ni to 4 Al; N to 1 Al; Cl to 1 Al"}}, "at_the_top": {"bonds_to_the_slab_Å": {"Ni1–Al(s)": [2.35, 2.42, 2.42, 2.46], "N6–Al(s)": [2.29], "Cl26–Al(s)": [2.32], "H27–Al(s)": [1.86], "H28–Al(s)": [1.95]}, "own_bonds_Å": {"C2–N6": 1.48, "N6–C7": 1.48, "N6–C11": 1.5, "C11–C14": 1.52, "Ni1–N17": 2.12, "C14–N17": 1.49, "N17–C18": 1.48, "N17–C22": 1.48, "Ni1–Cl26": 2.47}, "bader_charge_e": -2.64, "bader_charges_e": {"Ni1": -1.29, "C2": 0.28, "N6": -1.07, "C7": 0.28, "C11": 0.28, "C14": 0.3, "N17": -0.92, "C18": 0.3, "C22": 0.29, "Cl26": -0.77}, "work_function_eV": {"clean": 3.88, "with_it": 3.08}, "largest_move_of_a_slab_atom_Å": 0.29, "wavenumbers_cm-1": "798i 58 64 68 78 118 127 138 147 158 171 199 211 219 230 248 255 291 295 309 317 332 345 397 438 444 466 493 517 523 787 806 846 862 961 977 995 1006 1053 1055 1076 1086 1120 1122 1129 1170 1174 1214 1225 1258 1286 1305 1328 1373 1383 1389 1406 1413 1414 1423 1424 1426 1433 1440 1445 1446 1449 1458 2855 2874 2884 2893 2900 2904 2911 2953 2973 2984 2997 3004 3016 3028 3034 3058", "structure_Å": "Ni1 0.00 0.00 1.50; C2 -3.36 4.02 3.15; H3 -3.87 4.92 2.80; H4 -3.24 4.06 4.25; H5 -3.97 3.15 2.88; N6 -2.03 3.93 2.50; C7 -1.28 5.17 2.85; H8 -0.27 5.14 2.41; H9 -1.80 6.05 2.45; H10 -1.19 5.26 3.95; C11 -1.23 2.80 3.06; H12 -0.86 3.12 4.06; H13 -0.36 2.65 2.40; C14 -1.99 1.49 3.20; H15 -2.63 1.51 4.11; H16 -2.65 1.32 2.34; N17 -1.08 0.32 3.29; C18 -0.15 0.48 4.44; H19 0.43 -0.44 4.56; H20 0.55 1.30 4.26; H21 -0.72 0.68 5.37; C22 -1.91 -0.88 3.53; H23 -2.45 -0.80 4.49; H24 -2.63 -1.00 2.71; H25 -1.26 -1.77 3.55; Cl26 1.81 -1.42 2.41; H27 1.33 1.32 1.79; H28 2.15 1.84 1.56; Al(s) 1.10 1.51 -0.05; Al(s) -1.05 -1.67 0.03; Al(s) -1.52 0.94 -0.03; Al(s) 1.61 -1.15 0.11; Al(s) -2.25 3.91 0.22"}}, "notes": ["Whatever has over nine atoms other than H is in a wider cell than the rest. Each energy is taken against its own cell's clean slab."], "run_times": ["a search for a fragment's poses with the learned potential PET-MAD (171 atoms): 2,353 s on 16 vCPUs (AMD EPYC).", "a search for a step's saddles with the learned potential PET-MAD (172 atoms): 5,348 s on 16 vCPUs (Intel Xeon).", "rev-vdW-DF2 search for a saddle and its ends in our DFT code, with the learned potential PET-MAD choosing the steps (172 atoms): 2,606 s on 16 vCPUs (Intel Xeon).", "rev-vdW-DF2 relaxation of a slab in our DFT code (144 atoms): 128 s on 16 vCPUs (Intel Xeon).", "a run of our DFT code that needed more memory, 2 runs (144 to 172 atoms): 572 to 580 s each on 16 vCPUs (Intel Xeon).", "rev-vdW-DF2 single point on a slab in our DFT code, with a search for lower electronic states, 2 runs (144 to 172 atoms): 283 to 515 s each on 32 vCPUs (AMD EPYC).", "r²SCAN+rVV10 single point on a slab in our DFT code, with a search for lower electronic states, 2 runs (144 to 172 atoms): 364 to 445 s each on 16 vCPUs (AMD EPYC, Intel Xeon).", "optB88-vdW single point on a slab in our DFT code, with a search for lower electronic states, 2 runs (144 to 172 atoms): 189 to 301 s each on 16 vCPUs (Intel Xeon).", "RPBE single point on a slab in our DFT code, with a search for lower electronic states, 2 runs (144 to 172 atoms): 156 to 268 s each on 16 vCPUs (Intel Xeon).", "rev-vdW-DF2 single point on a slab in our DFT code, with a search for lower electronic states (144 atoms): 91 s on 16 vCPUs (Intel Xeon).", "searches for saddles and their ends with a learned potential, and not DFT (172 atoms): 27 s on one shared H100.", "rev-vdW-DF2 force constants of an adsorbate by finite differences in our DFT code, 5 runs (172 atoms): 1,115 to 4,289 s each on 16 vCPUs (AMD EPYC, Intel Xeon)."]}